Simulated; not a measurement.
{"formula": "TiNb2Se2S4", "space_group": "R3m", "property": "magnetic ground state among collinear orders", "method": {"name": "r²SCAN+rVV10", "program": "dft", "known_error": "On metals with no moment on V to Ni or in an f shell in our tests, it told rightly whether a magnet has a net moment or is an antiferromagnet in 4 of 7, gave moments to 7 of 18 that have no magnetic order, and made weak magnets' moments several times too large. Its competing phases and elements may have used any of our builds. Put on one zero, their energies agreed within 0.13 meV per atom in nine of ten, but about one magnetic run in fifty ended in another state."}, "notes": ["The moments are spins alone, and a site's is that within a sphere whose radius is about 0.4 of its atom's shortest bond.", "A label such as Nb2 counts that element's sites, in the structure's order.", "r²SCAN+rVV10 can give a metal moments that are too large, or that the real one lacks, and can choose the wrong order."], "caution": "Some of these results are doubtful; see the notes after them.", "values": {"magnetic_order": "ferromagnetic", "kind_of_order_is_decided_in_this_method": false, "net_moment_μB_per_formula_unit": 1.57, "magnetisation_T": 0.098, "site_moments_μB": {"Nb2": 0.44, "Nb1": 0.43}, "spin_polarisation_at_fermi_level_percent": -75, "list_of_orders_from_another_structure_or_filling": [{"order": "parallel spins", "energy_meV_per_magnetic_atom": 0}, {"order": "spins opposed in none of the Nb2–Nb2 pairs at 5.86 Å, none of the Nb1–Nb2 pairs at 6.49 Å and all at 12.82 Å", "energy_meV_per_magnetic_atom": 0.9}, {"order": "spins opposed in none of the Nb2–Nb2 pairs at 5.86 Å, all of the Nb1–Nb2 pairs at 6.49 Å and all at 12.82 Å", "energy_meV_per_magnetic_atom": 3.1}]}, "structure": {"cell": {"a": 3.385, "c": 56.113}, "sites": [["Ti", "3a", 0, 0, 0], ["Nb", "3a", 0, 0, 0.2208], ["Nb", "3a", 0, 0, 0.7783], ["Se", "3a", 0, 0, 0.3044], ["Se", "3a", 0, 0, 0.3623], ["S", "3a", 0, 0, 0.0841], ["S", "3a", 0, 0, 0.1392], ["S", "3a", 0, 0, 0.86], ["S", "3a", 0, 0, 0.9151]], "relaxed_in": "r²SCAN+rVV10", "starting_structure": "a calculated one from the Alexandria database"}, "ground_state": {"method": "r²SCAN+rVV10", "program": "dft", "energy_above_hull_meV_per_atom": 78}, "notes_on_the_results": {"notes": ["By their coarse meshes of k-points, the list's energies can be several meV off.", "The runs in the list of orders had another structure, spin state or filling of the orbitals than the ground state, so their energies don't measure the coupling of its spins.", "The polarisation is averaged over about 0.1 eV, and is negative since it favours the minority spin.", "The crystal's relaxation began in space group P3m1 with 9 atoms in the primitive cell, and didn't keep that symmetry.", "The magnetic order is undecided, since the lowest states are too close to rank with confidence. One of them has opposed spins and no net moment, and the values are for another.", "This is the lowest state found from 23 collinear starts. The list's distances and energies, per Nb, are from rougher runs with fewer k-points, on one structure from earlier in the search, far from the final one. With the two compared states relaxed and with the full k-points, the best other state (spins opposed in all of the Nb2–Nb2 pairs at 5.86 Å, all of Nb1–Nb2 at 6.49 Å and none at 12.82 Å) lies 1.5 meV per Nb higher. The list leaves out further states, from +9.8 up.", "Parallel spins gain 38 meV per Nb by a distortion that changes the crystal's symmetry, to which an opposed order led, and the comparison allows for that.", "It isn't a half-metal: the minority spin has a gap of 0.06 eV, but the Fermi level lies 0.09 eV above it."]}}